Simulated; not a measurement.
{"title": "Selective deposition: binding and first reactions of Mo(CO)₆ [hexacarbonylmolybdenum] on bare Pt(111)", "notation": "A star marks what is bound to the surface. CO is carbonyl.", "series": [{"series": "Selective deposition: Mo(CO)₆ [hexacarbonylmolybdenum] on each surface", "what_changes": "the surface"}, {"series": "Selective deposition: each precursor on bare Pt(111)", "what_changes": "the precursor"}], "method": {"slab": "The slab was cut from the bulk crystal, with 4 atomic layers. The lowest 2 are held at the bulk's places. For this record DFT relaxed all but the 32 held atoms of the slab's 64 (Pt₆₄), in a periodic cell of 11.10 by 11.10 Å at 120° (1.07 nm²) that is 27.5 Å high.", "dft": "Plane-wave PAW DFT, with a cutoff of 570 eV (around which the plane waves fade out), a 3×3 mesh of k-points centred on Γ, Gaussian smearing of 0.2 eV and a dipole correction. Each gas is one molecule in a box, at the same cutoff. Structures were converged on r²SCAN+rVV10's own forces, to 0.03 eV/Å unless a doubt says otherwise, by our optimiser, in which a learned potential only chooses the next point. Each energy is then a single point with a search for lower electronic states, magnetic ones included. The values in optB88-vdW, rev-vdW-DF2 and RPBE are such single points on r²SCAN+rVV10's structures, and not those methods' own minima or saddles. RPBE has no dispersion term, so can put a state that dispersion binds, as it does a large adsorbed molecule, far too high.", "search_for_poses": "Poses of the whole molecule were proposed by the learned potential PET-MAD-S 1.6.0 and another learned potential, from 240 starts and by brief heating. DFT relaxed 6 of the lowest. The bound state is the lowest that stayed whole, of those and of the reactions' own starts, and a lower one may exist.", "search_for_reactions": "The sorts of reaction were chosen by rule, from the molecule's groups and the face's sites. Each was searched with the potential PET-MAD (PET-MAD-S 1.6, learned from r²SCAN without spin), with D3(BJ) added, from many docked starts at a few sites of each kind and from the lowest poses, by climbing from half-made bonds and by driving them. DFT followed the likeliest paths of the likeliest sorts, going by their tops and by how firmly their products are held. A product is its own path's, and a lower one may lie at another site. A saddle has a negative curvature in DFT, and was followed down on both sides. No barrier was searched for between the gas, the bound state and a path's own start. A lower path, or another reaction altogether, may exist.", "warnings": "The optimiser's points go through the program's interface for dynamics, which can warn of a trajectory's energy whenever the search jumps to an unrelated structure. A real change of electronic state at a given structure shows against its single point, and is then listed as a doubt.", "states": "All of these are r²SCAN+rVV10's, unless a key names another method. An atom's number is its place in the cell, and a bonded neighbour is any atom within about 1.3 times the sum of the covalent radii, which at a saddle can be a mere contact. Energies count from the surface before the step, with any arriving gas far away. An imaginary wavenumber is from DFT's curvature along a direction that the optimiser's model gave, so its size is a lower limit. Where a molecule has no bound empty level, its LUMO is a state of its box. A d band's centre is taken from 10 eV below the Fermi level to 5 eV above. The dipole is the whole cell's, and is positive where its positive end is on top. Lists of vibrations hold the other atoms still, and so can give a smaller imaginary one. Positions are those of the molecule and the atoms that hold it, with the vacuum along +z."}, "known_errors": ["This method's transition states missed our check against measurements: r²SCAN+rVV10 put 18 of 19, mostly of small molecules on silicon and metals, lower against the gas than experiments do, and was off by 0.38 eV on average (76% of their mean size, or 3.7 decades in a rate at 250 °C), and rev-vdW-DF2 by 0.30 eV (59%). A second check judged r²SCAN+rVV10's mean errors by pass marks that we fixed beforehand. Its measurements are mostly of small molecules, and its desorptions mostly of weakly bound ones, near 200 K. The 55 free-energy barriers to desorption from metals were 22% off, mostly too high, which passes, but is no better than guessing one value for all (rev-vdW-DF2 was 30% off, mostly too low, and misses). Without Au and Ag r²SCAN+rVV10's error is 32%, which would miss. The 31 on bare oxides and graphite were 18% off, which passes (rev-vdW-DF2 was 29% off, and misses). The 20 prefactors of desorption were 1.5 decades off, mostly too high, which only just passes, but is no better than guessing one value for all. The 16 free-energy barriers to a first reaction on metals were 26% off, mostly too low, which misses (rev-vdW-DF2 was 26% off, mostly too low, and misses). The 14 free-energy barriers to a layer's decomposition on metals were 51% off, mostly too high, which misses, and is no better than guessing one value for all (rev-vdW-DF2 was 50% off, and misses). The worst was four times too high, in a perfect layer that left its fragments no free site, and 3 more layers gave no value. The 10 chances that a precursor reacts at a collision were 4.2 decades off, too high in 8, which misses, and is no better than guessing one value for all (rev-vdW-DF2 was 4.0 decades off, too high in 8, and misses). About half of those references are our estimates from the dose that saturates a face, whereas the calculation is for its best site. The 12 chances that H₂ or CH₄ reacts at a collision with a metal were 1.6 decades off, too high in 12, which passes (rev-vdW-DF2 was 1.0 decades off, too high in 10, and passes). The 43 full layers' densities were 27% off, which misses. On metals the outcome was right for 42 of 43 molecules that react on heating, and 18 of 27 that leave whole, which misses. Another 5 of its slowest cases hadn't ended. No rate was checked for a precursor of Mo, Ru or Hf, on a native oxide, or for any precursor on a layer.", "In r²SCAN+rVV10, 39 bound states moved by 0.02 eV on average (1% of the binding), and by 0.2 eV at most. The tops of 34 fastest reactions moved by 0.11 eV (11% of the barrier): four were lower by 0.1 to 0.5 eV, and three were higher, the worst by 0.8 and 1.2 eV. Once a slower reaction's top fell by 0.5 eV, which made it the fastest. Both searches share their potentials and their rules for sites, so they can miss the same path.", "Outside the rates, energies are electronic ones, extrapolated to no smearing, with no zero-point, thermal or entropy terms and no spin–orbit coupling. They hold for this slab and coverage, and the slab's size wasn't varied for this case.", "The face is one ideal slab, without steps, defects or impurities other than any that its description names, and it carries one such molecule in each cell.", "These are calculated steps on ideal slabs, and no forecast of whether or where a film grows, even where the methods agree. A rule that we built on such steps called 22 of 50 published cases of selective deposition rightly (44%), where always saying “no selectivity” gets 25."], "doubts": ["Some of these results are doubtful; see the notes after them."], "binding": {"value": {"quantity": "adsorption energy, which is negative where it binds. With its sign turned it's the barrier to desorption, if none lies in the way of adsorption", "eV": {"r²SCAN+rVV10": -2.95, "optB88-vdW": -2.15, "rev-vdW-DF2": -2.25, "RPBE": -0.21}, "agreement": "The slab's 3 methods with dispersion agree on the sign, and span 0.80 eV, or 27% of r²SCAN+rVV10's value. RPBE, without dispersion, has the same sign as r²SCAN+rVV10."}, "relaxed_poses_above_the_lowest_in_r²SCAN+rVV10_eV": "0.00 (it reacted), 0.07 (it reacted), 0.82 (it reacted), 1.15, 1.19, 1.19. These are the relaxations' own energies, before any search for a lower magnetic state.", "held_by": "3 bonds between its C and the face's Pt and 3 bonds between its Mo and the face's Pt", "shortest_distances_Å": {"its C to the face's Pt": 1.94, "its Mo to the face's Pt": 2.86}, "its_most_stretched_bond": "Mo–C, by 12%", "states": {"the surface alone": {"bonded_neighbours_Å": {"Pt54": "9 Pt at 2.78 to 2.79", "Pt55": "9 Pt at 2.78 to 2.79"}, "bader_charges_e": {"Pt54": -0.05, "Pt55": -0.05}, "work_function_eV": 5.82, "d_band_centres_from_the_fermi_level_eV": {"Pt54": -2.42, "Pt55": -2.42}, "dipole_e_Å": 0.0}, "the free molecule": {"bonded_neighbours_Å": {"Mo65": "C74 2.05, C66 2.05, C72 2.05, C70 2.05, C68 2.05, C76 2.05", "C66": "O67 1.14, Mo65 2.05", "C74": "O75 1.14, Mo65 2.05"}, "bader_charges_e": {"Mo65": 1.45, "C66": 0.93, "C74": 0.93}, "homo_lumo_gap_eV": {"r²SCAN+rVV10": 3.91}}, "the bound molecule": {"bonded_neighbours_Å": {"Pt54": "C66 1.94, 9 Pt at 2.76 to 2.95, Mo65 2.87", "Pt55": "C74 1.94, 9 Pt at 2.76 to 2.95, Mo65 2.87", "Mo65": "C76 2.00, C68 2.00, C70 2.01, C72 2.29, C74 2.30, C66 2.30, Pt59 2.86, Pt55 2.87, Pt54 2.87", "C66": "O67 1.17, Pt54 1.94, Mo65 2.30", "C74": "O75 1.17, Pt55 1.94, Mo65 2.30"}, "bader_charges_e": {"Pt54": -0.01, "Pt55": -0.01, "Mo65": 1.4, "C66": 0.91, "C74": 0.91, "sum over the atoms from the gas": 0.1}, "work_function_eV": 5.68, "dipole_e_Å": 0.08}}, "vibrations": {"method": "r²SCAN+rVV10, harmonic, with imaginary wavenumbers written as negative", "moving_atoms": "C6MoO6", "zero_point_energy_less_the_reactants_eV": 0.0, "wavenumbers_per_cm": [2110, 2054, 2054, 1883, 1882, 1878, 587, 586, 586, 524, 492, 492, 488, 452, 414, 413, 412, 411, 402, 388, 388, 337, 297, 295, 228, 224, 223, 145, 101, 100, 91, 89, 88, 82, 57, 57, 39, 39, 36]}, "positions_Å": "Pt54 6.94 -0.90 13.02; Pt55 5.47 1.65 13.02; Pt59 8.41 1.65 13.02; Mo65 6.94 0.80 15.32; C66 6.94 -1.45 14.88; O67 6.94 -2.42 15.54; C68 8.30 0.02 16.57; O69 9.05 -0.42 17.31; C70 5.59 0.02 16.58; O71 4.84 -0.41 17.32; C72 8.89 1.93 14.89; O73 9.73 2.41 15.53; C74 4.99 1.93 14.88; O75 4.15 2.41 15.54; C76 6.94 2.37 16.57; O77 6.94 3.24 17.31"}, "reactions": [{"sort": "scission of its Mo–CO bond", "equation": "Mo(CO)₆ → Mo(CO)₅* + CO*", "reacting_bonds": {"where_the_path's_search_began": "over one Pt atom", "bonds_to_break": ["Mo65–C68"], "pairs_that_the_search_drew_together": ["Mo65–Pt60", "C68–Pt60"]}, "outcome": "One saddle was found on the path. The product has a lower form, which a learned potential found and DFT relaxed, and the way to it wasn't calculated. The reaction energy is that form's.", "doubts": ["Some of these results are doubtful; see the notes after them."], "values": [{"quantity": "barrier, from the bound molecule to the highest saddle", "eV": {"r²SCAN+rVV10": 0.06, "optB88-vdW": 0.09, "rev-vdW-DF2": 0.09, "RPBE": 0.08}, "agreement": "The slab's 3 methods with dispersion span 0.03 eV, about a value near zero."}, {"quantity": "energy of the highest saddle, from the reactants apart", "eV": {"r²SCAN+rVV10": -2.89, "optB88-vdW": -2.05, "rev-vdW-DF2": -2.16, "RPBE": -0.13}, "agreement": "The slab's 3 methods with dispersion agree on the sign, and span 0.84 eV, or 29% of r²SCAN+rVV10's value. RPBE, without dispersion, has the same sign as r²SCAN+rVV10."}, {"quantity": "reaction energy with all the products on the surface, from the reactants apart", "eV": {"r²SCAN+rVV10": -3.94, "optB88-vdW": -3.11, "rev-vdW-DF2": -3.18, "RPBE": -0.99}, "agreement": "The slab's 3 methods with dispersion agree on the sign, and span 0.83 eV, or 21% of r²SCAN+rVV10's value. RPBE, without dispersion, has the same sign as r²SCAN+rVV10."}], "notes": ["In the potential, 2 of the 43 paths that were found reached the product with no saddle."], "states": [{"state": "the path's start", "is": "a minimum", "energy_eV": -2.91, "lengths_Å": {"Mo65–C68": 2.31, "Mo65–Pt60": 2.86, "C68–Pt60": 1.94}, "bonded_neighbours_Å": {"Pt60": "C68 1.94, 9 Pt at 2.76 to 2.92, Mo65 2.86", "Mo65": "C74 2.00, C76 2.00, C72 2.00, C70 2.30, C66 2.30, C68 2.31, Pt61 2.86, Pt64 2.86, Pt60 2.86", "C68": "O69 1.16, Pt60 1.94, Mo65 2.31"}, "bader_charges_e": {"Pt60": -0.02, "Mo65": 1.4, "C68": 0.91, "sum over the atoms from the gas": 0.1}, "work_function_eV": 5.67, "dipole_e_Å": 0.09, "other_bonds_since_the_reactants": "Pt61–Mo65, Pt61–C70, Pt64–Mo65 and Pt64–C66 formed"}, {"state": "the saddle", "is": "a saddle", "energy_eV": -2.89, "lengths_Å": {"Mo65–C68": 2.66, "Mo65–Pt60": 2.91, "C68–Pt60": 1.88}, "imaginary_wavenumber_per_cm": 114, "bonded_neighbours_Å": {"Pt60": "C68 1.88, 9 Pt at 2.81 to 2.94, Mo65 2.91", "Mo65": "C74 1.97, C76 2.01, C72 2.01, C70 2.23, C66 2.24, C68 2.66, Pt61 2.81, Pt64 2.81, Pt60 2.91", "C68": "O69 1.15, Pt60 1.88, Mo65 2.66"}, "bader_charges_e": {"Pt60": 0.01, "Mo65": 1.39, "C68": 1.01, "sum over the atoms from the gas": 0.12}, "work_function_eV": 5.73, "dipole_e_Å": 0.05, "other_bonds_since_the_reactants": "Pt61–Mo65, Pt61–C70, Pt64–Mo65 and Pt64–C66 formed"}, {"state": "the path's end", "is": "a minimum", "energy_eV": -3.82, "lengths_Å": {"Mo65–C68": 4.55, "Mo65–Pt60": 2.63, "C68–Pt60": 3.48}, "bonded_neighbours_Å": {"Pt60": "Mo65 2.63, 9 Pt at 2.73 to 2.89", "Mo65": "C74 2.02, C76 2.05, C72 2.05, C70 2.17, C66 2.17, Pt60 2.63, Pt61 2.78, Pt64 2.78", "C68": "O69 1.18, Pt51 2.08, Pt56 2.10, Pt55 2.10"}, "bader_charges_e": {"Pt60": -0.22, "Mo65": 1.44, "C68": 0.9, "sum over the atoms from the gas": 0.12}, "work_function_eV": 5.81, "dipole_e_Å": 0.0, "other_bonds_since_the_reactants": "Pt51–C68, Pt55–C68, Pt56–C68, Pt61–Mo65, Pt61–C70, Pt64–Mo65 and Pt64–C66 formed"}, {"state": "the settled product", "bonded_neighbours_Å": {"Pt60": "C76 2.14, 9 Pt at 2.78 to 2.98, Mo65 2.97", "Mo65": "C74 2.04, C72 2.05, C70 2.09, C76 2.13, C66 2.15, Pt64 2.60, Pt61 2.65, Pt49 2.95, Pt60 2.97", "C68": "O69 1.14, Pt55 1.84"}, "bader_charges_e": {"Pt60": -0.01, "Mo65": 1.47, "C68": 1.16}, "work_function_eV": 5.75, "dipole_e_Å": 0.04}], "vibrations_at_its_top": {"method": "r²SCAN+rVV10, harmonic, with imaginary wavenumbers written as negative", "moving_atoms": "C6MoO6", "zero_point_energy_less_the_reactants_eV": -0.0, "wavenumbers_per_cm": [2105, 2052, 2038, 1986, 1873, 1869, 603, 595, 563, 528, 494, 482, 466, 457, 436, 430, 413, 406, 402, 390, 383, 352, 309, 249, 233, 226, 153, 108, 102, 91, 89, 86, 82, 59, 58, 42, 40, 33, -117]}, "positions_Å": {"the saddle": "Pt60 6.92 4.00 13.04; Pt61 8.35 6.53 13.02; Pt64 9.83 3.97 13.02; Mo65 8.49 4.91 15.31; C66 10.34 3.71 14.91; O67 11.19 3.18 15.51; C68 6.25 3.61 14.75; O69 5.58 3.22 15.60; C70 8.39 7.10 14.91; O71 8.37 8.10 15.51; C72 8.40 3.36 16.59; O73 8.35 2.51 17.35; C74 9.86 5.69 16.50; O75 10.65 6.15 17.19; C76 7.10 5.61 16.58; O77 6.34 5.99 17.34", "the settled product": "Pt49 11.08 6.41 13.07; Pt55 5.59 1.68 12.98; Pt60 7.04 4.13 13.09; Pt61 8.23 6.63 12.87; Mo65 9.13 5.20 14.91; C66 10.95 6.31 15.16; O67 11.73 6.80 15.88; C68 5.39 1.37 14.78; O69 5.28 1.15 15.89; C70 8.11 7.01 15.00; O71 7.60 7.93 15.50; C72 10.07 3.48 15.51; O73 10.58 2.56 15.97; C74 9.01 5.52 16.92; O75 8.94 5.72 18.04; C76 7.23 4.29 15.21; O77 6.37 3.96 15.93"}, "notes_on_the_results": {"doubts": ["The program warned of the electronic state or energy of the surface before the step (unconfirmed nonmagnetic state).", "The program warned of the electronic state or energy of the path's start (unconfirmed nonmagnetic state).", "The program warned of the electronic state or energy of the saddle (unconfirmed nonmagnetic state).", "The program warned of the electronic state or energy of the path's end (unconfirmed nonmagnetic state).", "The program warned of the electronic state or energy of the settled product (unconfirmed nonmagnetic state)."]}}], "rates": {"about": "Rates are by transition-state theory, from each named method's energies on r²SCAN+rVV10's structures, with a value for each temperature. The spread is the range of the methods' logarithms. rev-vdW-DF2 and optB88-vdW are close kin, so their agreement shows little. Gases are ideal, with their translation, rigid rotation, symmetry number and spin. Calculated vibrations are r²SCAN+rVV10's harmonic ones, of the whole molecule and of the surface's light atoms that it engages. A small imaginary one counts as real, and any under 50 cm⁻¹ is raised to that. Every site is taken to cover 0.2 nm², to match the calculated one, to ignore its neighbours and to trap each molecule that strikes it while it's empty. Desorption follows from that by detailed balance. “At once” marks a constant over kT/h, about 10¹³ s⁻¹, where this theory fails and no spread is given. A reaction's rate is how fast an unreacted site is converted for good, if that were its only reaction. A product can fall back until its by-product leaves, or until a further step uses it up, which is assumed to take a second. Only the time that a site spends unreacted is counted, so a rate can exceed that step's. The rate includes the wait for a molecule, so it can't exceed the collisions, and methods that all reach that limit may still differ on the barrier. Tunnelling, other conformers and a weakly bound molecule's free gliding are left out, so the spread isn't the whole error. These are single steps on an ideal face, and not rates of growth.", "celsius": [150, 250, 350, 450], "gas_pressure_Pa": 10, "log10_collisions_with_a_site_per_second": [4.2, 4.2, 4.1, 4.1], "the_whole_molecule": {"vibrations": "calculated", "entropy_of_adsorption_J_per_mol_K_at_250_C_and_1_bar": -206, "desorption": {"log10_prefactor_per_second_at_250_C": 18.7, "arrhenius_activation_energy_eV_at_250_C": {"r²SCAN+rVV10": 2.87, "rev-vdW-DF2": 2.18, "optB88-vdW": 2.07}, "log10_rate_constant_per_second": {"r²SCAN+rVV10": [-15.6, -9.0, -4.6, -1.4], "rev-vdW-DF2": [-7.3, -2.3, 1.1, 3.5], "optB88-vdW": [-6.0, -1.3, 1.9, 4.2], "spread": [9.6, 7.7, 6.5, 5.6]}}, "log10_share_of_sites_taken_if_it_did_not_react": {"r²SCAN+rVV10": [0.0, 0.0, 0.0, 0.0], "rev-vdW-DF2": [0.0, 0.0, 0.0, -0.1], "optB88-vdW": [0.0, 0.0, 0.0, -0.4], "spread": [0.0, 0.0, 0.0, 0.4]}}, "reactions": [{"equation": "Mo(CO)₆ → Mo(CO)₅* + CO*", "vibrations": "calculated", "over_its_transition_state_from_the_bound_molecule": {"log10_prefactor_per_second_at_250_C": 12.8, "arrhenius_activation_energy_eV_at_250_C": {"r²SCAN+rVV10": 0.07, "rev-vdW-DF2": 0.09, "optB88-vdW": 0.1}, "log10_rate_constant_per_second": {"r²SCAN+rVV10": [12.0, 12.1, 12.2, 12.3], "rev-vdW-DF2": [11.6, 11.9, 12.0, 12.1], "optB88-vdW": [11.6, 11.8, 12.0, 12.1], "spread": [0.4, 0.3, 0.2, 0.2]}}, "log10_reverse_rate_constant_per_second": {"r²SCAN+rVV10": [-0.5, 2.0, 3.6, 4.8], "rev-vdW-DF2": [0.0, 2.4, 3.9, 5.1], "optB88-vdW": [-0.4, 2.0, 3.6, 4.8], "spread": [0.5, 0.4, 0.3, 0.3]}, "log10_chance_that_a_colliding_molecule_reacts_before_it_leaves": {"r²SCAN+rVV10": [0.0, 0.0, 0.0, 0.0], "rev-vdW-DF2": [0.0, 0.0, 0.0, 0.0], "optB88-vdW": [0.0, 0.0, 0.0, 0.0], "spread": [0.0, 0.0, 0.0, 0.0]}, "log10_rate_per_site_per_second": {"r²SCAN+rVV10": [4.2, 4.2, 4.1, 4.1], "rev-vdW-DF2": [4.2, 4.2, 4.1, 4.1], "optB88-vdW": [4.2, 4.2, 4.1, 4.1], "spread": [0.0, 0.0, 0.0, 0.0]}}]}, "notes_on_the_results": {"doubts": ["The search for poses also met a reacted state (Mo(CO)₆ → MoC₄O₄* + CO* + CO*) at about -4.1 eV in r²SCAN+rVV10, below the bound molecule and every product on the surface that is given. No path to it is given, so the molecule may be held more firmly than these values and rates suggest.", "The program warned of the electronic state or energy of the surface alone (unconfirmed nonmagnetic state).", "The program warned of the electronic state or energy of the bound molecule (unconfirmed nonmagnetic state)."]}, "run_times": ["placing of the adsorbate's starts, by geometry alone: 4 s on 4 vCPUs (Intel Xeon).", "relaxations with a learned potential, and not DFT, 2 runs (77 atoms): 2 to 46 s each on one shared H100.", "anneals by molecular dynamics, and relaxations with a learned potential, and not DFT, 2 runs (77 atoms): 27 to 75 s each on one shared H100.", "search for poses with the learned potential PET-MAD-S 1.6.0 and D3 (77 atoms): 912 s on 16 vCPUs (AMD EPYC).", "r²SCAN+rVV10 relaxation, with the learned potential PET-MAD choosing the steps, 8 runs (64 to 77 atoms): 112 to 2,493 s each on 16 vCPUs (AMD EPYC, Intel Xeon).", "r²SCAN+rVV10 single point, with a search for lower electronic states, 6 runs (64 to 77 atoms): 1,765 to 4,587 s each on 16 vCPUs (AMD EPYC, Intel Xeon).", "r²SCAN+rVV10 relaxation of a molecule in the DFT code, with the learned potential PET-MAD choosing the steps (13 atoms): 93 s on 8 vCPUs (AMD EPYC).", "r²SCAN+rVV10 single point of a molecule in the DFT code, with a search for lower electronic states (13 atoms): 57 s on 8 vCPUs (AMD EPYC).", "search for the step's paths with the learned potential PET-MAD and D3(BJ) (77 atoms): 659 s on 32 vCPUs (AMD EPYC).", "r²SCAN+rVV10 search for saddles and their ends in the DFT code, with the learned potential PET-MAD choosing the steps (77 atoms): 6,159 s on 32 vCPUs (AMD EPYC).", "rev-vdW-DF2 single point, with a search for lower electronic states, 3 runs (64 to 77 atoms): 295 to 573 s each on 16 vCPUs (AMD EPYC).", "optB88-vdW single point, with a search for lower electronic states, 3 runs (64 to 77 atoms): 292 to 2,534 s each on 16 vCPUs (AMD EPYC, Intel Xeon).", "RPBE single point, with a search for lower electronic states, 3 runs (64 to 77 atoms): 306 to 578 s each on 16 vCPUs (AMD EPYC).", "rev-vdW-DF2 single point of a molecule in the DFT code, with a search for lower electronic states (13 atoms): 28 s on 8 vCPUs (AMD EPYC).", "optB88-vdW single point of a molecule in the DFT code, with a search for lower electronic states (13 atoms): 29 s on 8 vCPUs (AMD EPYC).", "RPBE single point of a molecule in the DFT code, with a search for lower electronic states (13 atoms): 53 s on 8 vCPUs (Intel Xeon).", "rev-vdW-DF2 single points on 3 structures in the DFT code, with a search for lower electronic states (77 atoms): 1,876 s on 16 vCPUs (AMD EPYC).", "optB88-vdW single points on 3 structures in the DFT code, with a search for lower electronic states (77 atoms): 1,382 s on 16 vCPUs (AMD EPYC).", "RPBE single points on 3 structures in the DFT code, with a search for lower electronic states (77 atoms): 1,981 s on 16 vCPUs (AMD EPYC).", "r²SCAN+rVV10 force constants by finite differences in the DFT code, 9 runs (77 atoms): 1,348 to 5,137 s each on 16 vCPUs (AMD EPYC, Intel Xeon).", "r²SCAN+rVV10 force constants by finite differences in the DFT code (13 atoms): 405 s on 8 vCPUs (AMD EPYC)."]}